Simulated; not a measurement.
{"formula": "Ta2GaC", "space_group": "P6_3/mmc", "property": "thermal expansion", "method": {"name": "the quasi-harmonic approximation to first order (Grüneisen's relation), by finite displacements in r²SCAN", "program": "The DFT code for the forces and stresses, with our own scripts for the phonons and their sums", "known_error": "In our test of r²SCAN on 24 metals, mostly elements, the mean coefficient near 300 K was typically 10% from the measured one, and nine in ten were within 27%, while along an axis r²SCAN and PBEsol differed by up to 7 × 10⁻⁶/K in seven metals, and by 17 in a layered one."}, "notes": ["The phonons are frozen waves at 2 special wavevectors, in supercells of up to 32 atoms, with the crystal pulled and pushed by up to 0.8%.", "The modes and the stiffness are kept as at 0 K, so above 300 K a real crystal's coefficient usually rises further than these do.", "The full quasi-harmonic approximation, which lets the crystal soften as it swells and here, as a simplification, takes each frequency as a straight line in the strain, is no surer than the first order.", "In our test, a finer set of wavevectors typically moved the Grüneisen parameter of a group of modes by under 0.1, but by up to 0.4, and its mean frequency by up to 6%.", "The listed modes are at the volume of 0 K, and their Grüneisen parameters are for pressure from all sides. A single mode's is less sure than a group's, above all at a low frequency.", "In a metal the axes are much less sure than their mean.", "Left out are defects, melting and other changes of phase, and any anharmonicity beyond the modes' shift with strain.", "A mean coefficient is over the directions, and at one temperature unless a range is named. The bulk moduli are Reuss's bound. Those at 0 and 300 K are the static lattice's at those temperatures' volumes, so they have only the softening that comes from swelling. The modes are grouped by frequency, and their Grüneisen parameters are weighted by heat capacity. Those, the thermal pressures and any compliances are at the volume of 0 K with zero-point motion, and the mean coefficient is the thermal pressure over three times the modulus there.", "Wavevectors q are in the reciprocal axes of the conventional cell.", "The values leave out spin–orbit coupling."], "structure": {"cell": {"a": 3.105, "c": 13.572}, "sites": [["Ta", "4f", "1/3", "2/3", 0.5909], ["Ga", "2c", "1/3", "2/3", 0.25], ["C", "2a", 0, 0, 0]], "relaxed_in": "r²SCAN", "starting_structure": "a calculated one from the Materials Project"}, "values": {"mean_linear_expansion_at_300_K_1e-6_per_K": 6.7, "expansion_by_axis_at_300_K_1e-6_per_K": {"a": 7.0, "b": 7.0, "c": 6.3}, "thermal_pressure_by_axis_at_300_K_MPa_per_K": {"a": 4.1, "b": 4.1, "c": 4.2}, "compliances_at_0_K_per_TPa": {"S11 + S12": 3.32, "S13": -1.62, "S33": 4.72}, "mean_linear_expansion_by_temperature_1e-6_per_K": {"100 K": 4.2, "200 K": 6.0, "300 K": 6.7, "400 K": 7.1, "500 K": 7.4, "700 K": 7.7, "1000 K": 7.9, "1300 K": 8.1}, "mean_linear_expansion_from_300_to_1000_K_1e-6_per_K": 7.5, "fully_quasi_harmonic_expansion_at_300_K_1e-6_per_K": 7.0, "electrons_part_of_expansion_1e-6_per_K": 0.1, "mean_gruneisen_parameter_at_300_K": 1.68, "mean_frequency_by_third_of_the_modes_cm-1": {"lowest": 111, "middle": 166, "highest": 540}, "gruneisen_parameter_by_third_of_the_modes": {"lowest": 1.6, "middle": 1.8, "highest": 1.6}, "part_of_mean_expansion_by_third_of_the_modes_1e-6_per_K": {"lowest": 2.5, "middle": 2.6, "highest": 1.5}, "thermal_pressure_at_300_K_MPa_per_K": 4.1, "zero_point_swelling_percent_of_volume": 0.4, "volume_at_300_K_Å3_per_atom": 14.28, "density_at_300_K_g_per_cm3": 12.9, "static_bulk_modulus_GPa": 209, "bulk_modulus_at_0_K_GPa": 206, "bulk_modulus_at_300_K_GPa": 202, "heat_capacity_at_constant_pressure_at_300_K_J_per_K_mol_atoms": 21.3, "specific_heat_at_300_K_J_per_g_K": 0.192, "electrons_part_of_heat_capacity_J_per_K_mol_atoms": 0.3, "calculated_wavevectors": [{"at": "q = (1/4, 0, 1/2)", "percent_of_zone": 50.0, "modes_as_cm-1_and_gruneisen_parameter": [[82, 1.3], [82, 1.3], [84, 1.5], [84, 1.5], [112, 2.4], [112, 2.4], [122, 1.3], [122, 1.3], [136, 1.5], [136, 1.5], [144, 2.1], [144, 2.1], [152, 1.7], [152, 1.7], [194, 1.53], [194, 1.53], [237, 2.22], [237, 2.22], [614, 1.27], [614, 1.27], [650, 1.1], [650, 1.1], [660, 1.13], [660, 1.13]]}, {"at": "q = (1/4, 1/4, 1/2)", "percent_of_zone": 50.0, "modes_as_cm-1_and_gruneisen_parameter": [[99, 1.1], [99, 1.1], [112, 1.9], [112, 1.9], [141, 2.0], [141, 2.0], [148, 1.9], [148, 1.9], [152, 1.8], [152, 1.8], [167, 1.5], [167, 1.5], [180, 1.95], [180, 1.95], [196, 1.76], [196, 1.76], [230, 2.21], [230, 2.21], [617, 1.27], [617, 1.27], [655, 1.2], [655, 1.2], [661, 1.33], [661, 1.33]]}]}, "measured": ["Measured: density 13.01 g/cm³ (X-ray diffraction).", "Measured: density 13.05 g/cm³ (theoretical density from lattice parameters)."], "ground_state": {"method": "r²SCAN", "program": "dft", "energy_above_hull_meV_per_atom": 0, "magnetic_order": "none"}, "notes_on_the_results": {"notes": ["The wavevectors were chosen by the learned potentials PET-OMAD and PET-MAD, which give 6.7 and 9.9 × 10⁻⁶/K for the mean coefficient, on structures that the potentials relaxed and DFT didn't. In our tests such a set typically missed a denser one's mean coefficient by 1%, and one time in ten by 4%, and an axis by three times as much.", "No mode at these wavevectors has a negative Grüneisen parameter.", "In DFT the crystal has no imaginary mode at the wavevectors that were calculated for these numbers, near the volume that zero-point motion gives it. The electrons are smeared by 0.25 eV, which can hide an instability that comes from states near the Fermi level. The crystal is stable throughout the zone in the learned potentials PET-OMAD, PET-MAD and PET-OMat, on structures that the potentials relaxed and DFT didn't.", "A separate calculation of its harmonic spectrum, by frozen waves, found no imaginary mode at its own wavevectors."]}, "run_times": {"this_property": ["The learned potential PET-OMAD, relaxation, and quasi-harmonic phonons in supercells (8-atom unit cell): 2.0 min on 4 vCPUs (AMD EPYC).", "The learned potential PET-MAD, relaxation, and quasi-harmonic phonons in supercells (8-atom unit cell): 2.2 min on 4 vCPUs (AMD EPYC).", "The learned potential PET-OMat, relaxation, and quasi-harmonic phonons in supercells (8-atom unit cell): 1.9 min on 4 vCPUs (AMD EPYC).", "r²SCAN single point, 12 runs (8 atoms, 1,024 k-points): 8 to 23 s each on 4 vCPUs, summing to 3.1 min.", "r²SCAN single point, 28 runs (32 atoms): from 35 s (60 k-points) to 55 s (72 k-points) on 16 vCPUs, summing to 20 min.", "Together these used 5.9 vCPU-hours."]}}